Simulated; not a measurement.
{"material": "amorphous Ge₁₇In₁₂Te₇₁", "nominal_atomic_percent": {"Ge": 17.0, "In": 12.0, "Te": 71.0}, "how_its_cells_were_made": "A learned potential (a NEP) cooled 6 melts of about 100 atoms (starting temperature 1200 K) at 0.7 K/ps, under 0.3 GPa, and another, PET-MAD, annealed them. VASP, in r²SCAN+rVV10 without spin, then relaxed each glass's atoms and volume at 0 K. The melts were cooled under a load, which was chosen to bring six trial glasses near their measured densities. So fast a quench leaves more disorder than a real glass has, and the composition may really crystallise or unmix.", "cell": "Number 5 of 6. One cell's values scatter about the glass's.", "atoms_in_the_cell": {"Ge": 17, "In": 12, "Te": 71}, "structure": {"method": "A learned potential's quench, last relaxed in r²SCAN+rVV10 by our DFT code.", "cubic_cell_side_angstrom": 15.23, "positions_angstrom": {"Ge": [[3.12, 0.64, 5.01], [6.03, 13.26, 1.49], [3.11, 5.69, 9.71], [14.14, 11.97, 2.78], [14.71, 7.81, 2.25], [11.07, 6.73, 12.37], [5.28, 5.98, 10.83], [14.55, 5.18, 14.28], [8.11, 9.84, 1.03], [5.45, 2.89, 3.34], [12.51, 3.15, 5.91], [10.37, 2.26, 2.81], [9.35, 10.67, 5.74], [14.98, 12.97, 9.85], [6.39, 1.34, 13.89], [2.41, 6.78, 5.16], [9.21, 10.04, 13.99]], "In": [[8.66, 2.35, 6.09], [12.63, 12.83, 14.9], [4.35, 10.56, 5.12], [5.11, 9.18, 8.57], [11.32, 14.75, 6.61], [12.79, 10.61, 7.86], [1.18, 9.51, 10.37], [2.49, 4.71, 0.17], [10.19, 12.83, 11.26], [5.73, 3.85, 7.53], [10.52, 1.32, 13.95], [15.09, 0.86, 7.51]], "Te": [[9.03, 3.23, 12.51], [13.52, 7.65, 12.97], [0.24, 3.33, 1.19], [14.25, 11.49, 11.92], [7.19, 4.52, 5.17], [11.63, 10.22, 14.89], [2.78, 3.08, 4.24], [1.96, 14.44, 3.05], [1.79, 8.89, 1.28], [6.32, 15.06, 11.68], [4.39, 11.83, 9.09], [10.18, 5.19, 14.32], [12.92, 6.57, 0.75], [1.71, 12.87, 12.95], [1.29, 5.46, 11.57], [15.03, 1.94, 12.38], [5.67, 10.73, 0.46], [0.29, 12.9, 4.83], [8.81, 10.66, 8.28], [2.98, 3.33, 12.9], [5.53, 4.45, 12.9], [0.3, 0.97, 14.92], [13.13, 14.57, 9.02], [2.49, 7.81, 8.36], [9.58, 11.69, 2.13], [5.49, 8.52, 11.29], [3.72, 1.34, 1.54], [11.72, 12.03, 5.63], [7.24, 5.44, 9.26], [14.53, 3.08, 9.1], [0.41, 11.17, 8.06], [11.88, 10.56, 10.56], [7.76, 12.08, 4.25], [1.98, 7.32, 14.2], [13.65, 0.92, 5.06], [5.7, 0.4, 4.73], [8.38, 0.15, 0.29], [12.05, 14.51, 12.68], [8.11, 12.21, 13.04], [3.15, 10.52, 12.14], [11.43, 5.32, 10.19], [0.19, 5.87, 3.81], [4.88, 5.45, 1.49], [12.13, 1.82, 1.01], [1.81, 14.38, 10.64], [8.11, 2.64, 1.55], [7.87, 7.86, 2.71], [8.96, 13.48, 8.78], [6.6, 1.03, 7.59], [13.25, 9.59, 3.48], [9.5, 0.26, 4.35], [12.38, 8.05, 6.78], [1.76, 9.43, 4.95], [3.81, 7.56, 2.95], [11.15, 4.41, 4.08], [4.56, 14.67, 14.84], [10.31, 6.96, 8.28], [14.52, 7.4, 10.33], [3.79, 12.06, 2.44], [10.88, 2.29, 7.87], [6.0, 8.45, 6.06], [12.56, 14.0, 2.21], [12.82, 3.5, 13.05], [2.36, 14.89, 7.29], [5.27, 12.73, 6.62], [3.07, 3.59, 8.24], [0.03, 11.73, 0.41], [14.36, 4.71, 6.92], [9.09, 8.37, 11.95], [9.88, 8.31, 4.62], [8.23, 1.18, 10.21]]}}, "density": {"method": "The volume that VASP's r²SCAN+rVV10 gave after the learned potential's quench.", "known_error": "It was about 4% under the measured density in 32 chalcogenide glasses and films.", "g_per_cm3": 5.49}, "thermal_conductivity": {"method": "Calculated by the harmonic theory of Allen and Feldman, in r²SCAN+rVV10 without spin, by our plane-wave PAW DFT code. That relaxed the cell's atoms again at its volume, to 0.003 eV/Å, and found its force constants by perturbation theory, at 300 eV and Γ. They were interpolated to 4×4×4 wavevectors, with the long-ranged forces of the Born charges. A mode's diffusivity sums its couplings to the others by the heat flux, and we gave that sum's delta function a Gaussian's standard deviation of 0.28 meV, which is four spacings of the lower half of the modes. The modes have Bose–Einstein statistics, and the structure is frozen at every temperature. Anharmonicity, the long free paths of sound waves, any electrons' heat and a film's interfaces are left out.", "known_error": "It usually reads low, and it failed its check on changes. For about 35 chalcogenide glasses and films at room temperature, it gave a median of about 0.75 of the measured value, and 0.6 to 1.15 for eight in ten. Most bulk selenides read about 0.7, as did Ge₂Sb₂Te₅, the best-measured film, while one laboratory's films and two Te-rich glasses mostly read high. It followed the changes among bulk Ge–Ga–Se glasses, but among like tellurides it did worse than assuming none. Other temperatures are unchecked, and many such glasses soften or crystallise below 600 K.", "cautions": ["Some of these results are doubtful; see the notes after them."], "at_300_k_w_per_m_k": 0.12, "along_x_y_and_z_at_300_k_w_per_m_k": [0.112, 0.106, 0.141], "by_temperature_w_per_m_k": {"100 K": 0.114, "150 K": 0.117, "200 K": 0.119, "250 K": 0.119, "300 K": 0.12, "400 K": 0.12, "500 K": 0.12, "600 K": 0.12}, "notes_on_the_results": {"cautions": ["In this cell, some interpolated modes away from Γ are imaginary, and are left out."]}}, "dielectric_response": {"method": "Perturbation theory in r²SCAN+rVV10 by our DFT code, on one shifted k-point, with the ions' part from the harmonic modes at Γ. One soft mode can dominate that part in a cell.", "known_error": "These weren't checked against measurements, and defect levels in a quenched cell's gap can inflate them. In 99 chalcogenide cells the electronic constant was a median 6% above that of a method in VASP, and the static one 9%. In this cell, the program warned that the k-points may be too few for this response.", "electronic_dielectric_constant": 15.1, "static_dielectric_constant": 58.0, "mean_born_charges_e": {"Ge": 2.12, "In": 2.87, "Te": -0.99}}, "run_times": ["r²SCAN+rVV10 relaxation, perturbation theory with a field and Allen–Feldman sums in our DFT code (100 atoms): 3,291 s on 16 vCPUs (AMD EPYC)."]}